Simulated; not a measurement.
{"formula": "RbTl2MoF6", "space_group": "P2_1/c", "property": "effective masses", "method": {"name": "r²SCAN+U without spin–orbit coupling or phonons, as the bare bands' conductivity masses, averaged over each edge's carriers at 300 K", "program": "The DFT code and BoltzTraP2 26.3.1"}, "notes": ["A carrier's mass is the harmonic mean over directions.", "The distance to the next band is the least at one k-point, among the states within 0.1 eV of the edge.", "A density-of-states mass is that of one band with both spins which would hold as many carriers.", "Spin–orbit coupling on its heavy atoms can change the masses markedly.", "The moments are held in their order, which a real crystal may have lost at 300 K. Another order, even of nearly the same energy, can halve or double a heavy mass.", "These masses can depend strongly on the U, and with the same U two codes differed by a quarter in one of our tests. Real carriers in such a crystal may hop as small polarons, which are left out.", "Coordinates of k are in the reciprocal axes of the conventional cell.", "The remaining notes are on the crystal's structure and ground state.", "The gap in r²SCAN+U may be too narrow, but a U on Mo or W can also open a gap in a crystal that is really a metal.", "r²SCAN+U can choose the wrong magnetic order, or give one to a crystal that really has none."], "caution": "Some of these results are doubtful; see the notes after them.", "structure": {"cell": {"a": 6.123, "b": 6.944, "c": 11.09, "beta": 123.69}, "sites": [["Rb", "2a", 0, 0, 0], ["Tl", "4e", 0.222, 0.0425, 0.7336], ["Mo", "2d", 0.5, 0, 0.5], ["F", "4e", 0.1987, 0.1513, 0.4908], ["F", "4e", 0.2471, 0.7333, 0.925], ["F", "4e", 0.3656, 0.0748, 0.2889]], "relaxed_in": "r²SCAN+U (U = 2.7 eV on Mo)", "starting_structure": "a calculated one from the Alexandria database"}, "values": {"electron_mass_mₑ": 0.57, "electron_masses_by_direction_mₑ": {"normal to the ab plane": 0.43, "along a": 0.65, "along b": 0.72}, "electron_density_of_states_mass_mₑ": 0.45, "effective_density_of_conduction_states_at_300_K_per_cm3": 7.6e+18, "conduction_bottom_at": "Γ", "distance_to_the_next_conduction_band_of_its_spin_eV": 0.0, "distance_to_the_conduction_bottom_of_the_other_spin_eV": 0.09, "hole_mass_mₑ": 27, "hole_masses_by_direction_mₑ": {"along b": 17, "at 12° from the normal to the ab plane": 32, "at 12° from a": 48}, "hole_density_of_states_mass_mₑ": 15, "effective_density_of_valence_states_at_300_K_per_cm3": 1.4e+21, "valence_top_at": "zone-boundary point k = (0, 0.5, 0.5)", "distance_to_the_next_valence_band_of_its_spin_eV": 0.0, "distance_to_the_valence_top_of_the_other_spin_eV": 1.79}, "ground_state": {"method": "r²SCAN+U", "program": "dft", "energy_above_hull_meV_per_atom": 0, "magnetic_order": "ferromagnetic", "kind_of_order_is_decided_in_this_method": false}, "notes_on_the_results": {"notes": ["Two bands of one spin meet at the valence top, to within 5 meV.", "The remaining notes are on the crystal's structure and ground state.", "The magnetic order is undecided, since the lowest states are too close to rank with confidence.", "The gap depends on the order: in r²SCAN+U and on the same k-points, another state, with opposed spins and no net moment, has a gap that is 0.07 eV wider."], "on_the_method": {"known_error": "We have no test on magnets or on bands as narrow as its holes', whose masses depend strongly on the functional and the U, and whose real carriers often hop as small polarons."}}, "run_times": {"this_property": ["r²SCAN+U single point with band energies, 6 runs (20 atoms, 96 k-points, spin-polarised): from 13 s (bands at 45 k-points) to 2.7 min (bands at 320 k-points) on 16 vCPUs, summing to 8.2 min.", "BoltzTraP2, band interpolation and Boltzmann transport (20 atoms, 10 bands, 628 irreducible k-points): 20 s on 4 vCPUs (AMD EPYC).", "Together these used 2.2 vCPU-hours."]}}